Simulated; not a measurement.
{"formula": "CoMn2FeN4", "space_group": "I-4", "property": "magnetic moments under pressure", "method": {"name": "r²SCAN, from cells of slightly less and more volume with the shape and atoms relaxed, at 0 K", "program": "dft", "known_error": "In our tests of r²SCAN on three strongly magnetic metals, the net moment's fall with pressure was within 12% of the measured one in two of them, but three times too small in YFe₂, and in 29 crystals whose d ln m/d ln V was 1 or more, another meta-GGA found no magnetic order in half, and typically differed by a factor of two in the rest."}, "notes": ["The remaining notes are on the crystal's structure and ground state.", "r²SCAN can give a metal moments that are too large, or that the real one lacks, and can choose the wrong order."], "structure": {"cell": {"a": 4.382, "c": 8.764}, "sites": [["Co", "2a", 0, 0, 0], ["Mn", "2b", 0, 0, 0.5], ["Mn", "2c", 0, 0.5, 0.25], ["Fe", "2d", 0, 0.5, 0.75], ["N", "8g", 0.2344, 0.2518, 0.3753]], "relaxed_in": "r²SCAN", "starting_structure": "a calculated one from the Open Quantum Materials Database"}, "values": {"log_moment_slope_with_log_volume": 1.27, "hydrostatic_bulk_modulus_GPa": 168}, "ground_state": {"method": "r²SCAN", "program": "dft", "energy_above_hull_meV_per_atom": 76, "magnetic_order": "ferrimagnetic"}, "notes_on_the_results": {"notes": ["With 2% less and more volume (steps of 0.02 in ln V), and the shape and atoms relaxed, in the same magnetic order, the pressure changes by +3.47 and −3.24 GPa, which is a bulk modulus of 168 GPa. Each 1% of volume changes a by 0.32% and c by 0.36%.", "The integral of the spin density's size, which is 1.52 μB per atom, changes by −2.60% when squeezed and by +2.47% when stretched, so d ln m/d ln V is 1.27. The net moment changes by +0.001 and 0.000 μB per formula unit."]}, "run_times": {"this_property": ["r²SCAN relaxation in a fixed cell, 5 runs (8 atoms, 1,024 k-points, spin-polarised): from 18 s (2 steps) to 22 s (3 steps) on 16 vCPUs (AMD EPYC), summing to 1.8 min."]}}